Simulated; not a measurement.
{"conductor": "Al3Ir (space group P6_3/mmc)", "space_group": "P6_3/mmc (194)", "shape": "a free-standing wire along [0001]", "atoms_in_the_bare_cut's_repeat": "Al28Ir10", "nominal_diameter_nm_at_r²SCAN's_lattice": 0.98, "series": ["The wires of Al3Ir (space group P6_3/mmc) along [0001]"], "about": "The ballistic conductance counts the channels that are open along the current, with the atoms at rest. It's the most that this perfect periodic structure could pass, with ideal contacts, and isn't a resistivity: a real line conducts far less once it's longer than a mean free path, and roughness can scatter its surface's states most.", "method": "Plane-wave PAW DFT in VASP, in r²SCAN, PBEsol, RPBE and PBEsol+SOC, at 450 eV, with the datasets Al and Ir, about 11 Å of vacuum and no dipole correction. The structure is r²SCAN's, and in PBEsol and RPBE it's scaled evenly to that method's own bulk volume, without being relaxed again. PBEsol+SOC adds spin–orbit coupling to PBEsol's converged potential, without further self-consistency. The self-consistent run, which gives the work function, has a Gaussian smearing of 0.06 eV, and k-points that span 60 Å or more. In its fixed potential we took the bands and their slopes at 27 k-points in r²SCAN, on a mesh that is 3 times as fine near the Fermi level. Our own script then continued each level linearly across its cell of that mesh, found the chemical potential at 300 K, and averaged the number of open channels over the electrons' energies. The bulk's values are calculated likewise, along the same direction. The nominal diameter and cross-section are those of a cylinder that holds the conductor's atoms at the bulk's mean volume for an atom. The excess energy is at 0 K, over as much of the bulk crystal as its atoms make, with the rest as Ir metal. That is a lower bound, as the conductor may form a richer compound before it can stand beside that element. 1 fΩ m² is 10⁻¹⁵ Ω m², and one quantum is 77.5 µS.", "structure_found_by": "Of the round cuts of about this diameter through the crystal, we took the one that breaks the fewest bonds for its girth and keeps near the formula, by a count of bonds and not by DFT. It keeps r²SCAN's bulk lattice along its axis, in the shortest repeat. PBEsol relaxed all its atoms, both as cut and from a shaken start with no symmetry. The shaken one ended 0.622 eV lower, and r²SCAN then relaxed that. Longer repeats and other packings weren't searched, so it needn't be the lowest form, and a real wire might reconstruct or break up. r²SCAN's relaxation has 0.1 eV of smearing, and k-points that span 80 Å or more. With those it also tried a start with parallel moments and one with mixed signs. No moment of 0.1 μB stayed that lowers the cell by 3 meV. r²SCAN's final run at that structure had no spin and a conductance along [0001] of 0.514 per fΩ m². Another start ended 28 meV lower, with a largest moment of 0.05 μB and a conductance along [0001] of 0.498 per fΩ m². On k-points that span 150 Å, a new start gained 21.3 meV at best. We then relaxed it once more, from that other start, with those k-points and the final run's smearing, and with each stage taking the last one's density. It then lay 30 meV below the first of those two states. The results are all at this last structure, where the other methods have no spin, unless a start from r²SCAN's moments, scaled up, ended over 3 meV lower, and a gain of under 30 meV held on denser k-points (PBEsol+SOC had no such start). Another magnetic order may be lower still.", "tests": "Our sums gave free electrons' exact conductance within 1% in one, two and three dimensions, but they can miscount at a node or a small gap, usually upwards, unless the mesh there is very fine. Several metals' bulk conductances are within about 1% of those that a second code, our DFT code, gave by another method, and CoSi's and CuAl2's within 3%. A finer mesh moved most tested bulks' by at most about 1%. In six wires, of Cu, Ru, Mo, NiAl, CoSi and NbAs, a cutoff of 600 eV, 5 Å more vacuum or denser k-points in the self-consistent run moved r²SCAN's conductance by at most 1.3%, its excess energy by 0.2% and its work function by 0.09 eV (2%). Two other settings matter more. ", "lab_check": "The conductance hasn't been checked against measurements. The work functions missed our check, on 24 clean faces of ten elements, in films of 1.5 nm or more, against Derry, Kern and Worth's recommended values (as arXiv:1902.07811 quotes them). On average r²SCAN's were 0.28 eV (5.9%) off, PBEsol's 0.20 eV (4.2%) and RPBE's 0.41 eV (8.7%), mostly too low, where our mark was 5%. Their changes between faces were 38 to 43% off, against a mark of 35%, though about 89% had the right sign.", "doubts": ["Some of these results are doubtful; see the notes after them."], "results": {"r²SCAN": {"ballistic_conductance_along": {"[0001]": {"in_quanta_of_2e2_over_h": 5.0, "per_area_of_the_cross_section_per_fOhm_m2": 0.517, "the_bulk's_per_fOhm_m2": 0.333, "over_the_bulk's": 1.55, "quanta_with_the_chemical_potential_shifted_by_eV": {"-0.2": 3.68, "-0.1": 5.28, "+0.1": 4.18, "+0.2": 4.22}, "percent_in_the_up_spin": 51, "conductivity_over_the_bulk's_if_all_states_had_one_lifetime": 1.21}}, "density_of_states_at_the_chemical_potential_per_eV_and_atom_of_the_conductor": 0.435, "the_bulk's_density_of_states": 0.224, "work_function_eV": 4.42, "excess_energy_eV_per_atom": 0.623, "excess_energy_per_nominal_surface_J_m2": 1.6, "moments_in_the_atoms'_spheres_muB": {"least": 0.0, "most": 0.08, "sum": 0.36}}, "PBEsol": {"lengths_scaled_by": 0.9998, "ballistic_conductance_along": {"[0001]": {"in_quanta_of_2e2_over_h": 4.84, "per_area_of_the_cross_section_per_fOhm_m2": 0.501, "the_bulk's_per_fOhm_m2": 0.392, "over_the_bulk's": 1.28, "quanta_with_the_chemical_potential_shifted_by_eV": {"-0.2": 4.23, "-0.1": 4.5, "+0.1": 4.56, "+0.2": 4.86}, "conductivity_over_the_bulk's_if_all_states_had_one_lifetime": 0.88}}, "density_of_states_at_the_chemical_potential_per_eV_and_atom_of_the_conductor": 0.574, "the_bulk's_density_of_states": 0.249, "work_function_eV": 4.41, "excess_energy_eV_per_atom": 0.638, "excess_energy_per_nominal_surface_J_m2": 1.63}, "RPBE": {"lengths_scaled_by": 1.0118, "ballistic_conductance_along": {"[0001]": {"in_quanta_of_2e2_over_h": 4.61, "per_area_of_the_cross_section_per_fOhm_m2": 0.465, "the_bulk's_per_fOhm_m2": 0.377, "over_the_bulk's": 1.23, "quanta_with_the_chemical_potential_shifted_by_eV": {"-0.2": 4.38, "-0.1": 4.64, "+0.1": 4.26, "+0.2": 4.7}, "percent_in_the_up_spin": 55, "conductivity_over_the_bulk's_if_all_states_had_one_lifetime": 0.882}}, "density_of_states_at_the_chemical_potential_per_eV_and_atom_of_the_conductor": 0.481, "the_bulk's_density_of_states": 0.251, "work_function_eV": 4.29, "excess_energy_eV_per_atom": 0.511, "excess_energy_per_nominal_surface_J_m2": 1.28, "moments_in_the_atoms'_spheres_muB": {"least": 0.0, "most": 0.04, "sum": 0.18}, "another_state_of_the_spins": {"from": "a run with no spin, so the values above are from larger starting moments", "moments_muB": "none", "check": "With k-points that span 150 Å, starting from larger moments lowered the cell by 4.95 meV at best, perhaps in another state. That is over 3 meV, so the lower state is taken.", "conductance_per_area_per_fOhm_m2": {"[0001]": 0.453}}}, "PBEsol+SOC": {"lengths_scaled_by": 0.9998, "ballistic_conductance_along": {"[0001]": {"in_quanta_of_2e2_over_h": 4.16, "per_area_of_the_cross_section_per_fOhm_m2": 0.43, "the_bulk's_per_fOhm_m2": 0.379, "over_the_bulk's": 1.14, "quanta_with_the_chemical_potential_shifted_by_eV": {"-0.2": 3.37, "-0.1": 4.38, "+0.1": 3.8, "+0.2": 4.26}, "conductivity_over_the_bulk's_if_all_states_had_one_lifetime": 0.627}}, "density_of_states_at_the_chemical_potential_per_eV_and_atom_of_the_conductor": 0.537, "the_bulk's_density_of_states": 0.254}}, "agreement_on_the_conductance_per_area": {"[0001]": {"range_across_methods_as_percent_of_their_mean": 18, "it_is": "above the bulk's in every method"}}, "inside_the_wire": {"about": "In r²SCAN. The shares of the conductance along [0001] weigh each state by its projections on the atoms' spheres, which favour d orbitals.", "a_bond_joins_atoms_of_the_ideal_cut_within_A": 3.06, "percent_of_the_bulk's_bonds_lost": 25, "mean_change_in_a_bond's_length_percent": -0.3, "widest_distance_across_between_nuclei_A": 8.4, "percent_of_atoms_that_lost_a_bond": 74, "percent_of_the_conductance_on_those": 86}, "structure_in_r²SCAN": {"repeat_A": [[7.7377, 0.0, 0.0]], "currents'_directions": {"[0001]": [1.0, 0.0, 0.0]}, "atoms_A": [["Al", 0.414, 6.797, 9.667], ["Al", 3.1, 5.918, 9.157], ["Ir", 5.658, 6.225, 9.335], ["Al", 4.633, 4.054, 8.075], ["Al", 7.318, 3.173, 7.565], ["Ir", 2.075, 3.747, 7.898], ["Al", 1.578, 5.885, 6.979], ["Al", 6.155, 5.96, 7.023], ["Al", 1.578, 4.012, 10.209], ["Al", 6.155, 4.086, 10.252], ["Al", 4.422, 8.131, 8.029], ["Al", 7.06, 8.49, 7.971], ["Ir", 1.886, 8.017, 8.053], ["Al", 0.672, 3.807, 5.253], ["Al", 3.311, 3.933, 5.594], ["Ir", 5.846, 3.97, 5.706], ["Al", 4.422, 6.038, 11.638], ["Al", 7.06, 6.165, 11.979], ["Ir", 1.886, 6.002, 11.526], ["Al", 0.672, 1.482, 9.262], ["Al", 3.311, 1.84, 9.203], ["Ir", 5.846, 1.955, 9.179], ["Al", 2.817, 8.198, 10.479], ["Al", 5.553, 8.435, 10.617], ["Al", 2.178, 1.537, 6.616], ["Al", 4.915, 1.773, 6.752], ["Al", 0.595, 8.022, 5.69], ["Al", 3.188, 7.92, 5.756], ["Ir", 5.767, 7.938, 5.818], ["Al", 4.545, 6.01, 4.648], ["Al", 7.137, 6.02, 4.528], ["Ir", 1.965, 5.948, 4.664], ["Al", 0.595, 3.952, 12.704], ["Al", 3.187, 3.961, 12.584], ["Ir", 5.767, 4.023, 12.568], ["Al", 4.545, 2.05, 11.476], ["Al", 7.137, 1.95, 11.543], ["Ir", 1.965, 2.034, 11.414]]}, "notes_on_the_results": {"doubts": ["An atom moved by 0.9 Å from the ideal cut, so this has partly rebuilt itself, and may no longer have the named faces or the crystal's packing.", "It has moments in r²SCAN, unlike the bulk in these runs. r²SCAN tends to overestimate a metal's moments, so they may be too large or spurious.", "Only r²SCAN's and RPBE's values are of a state with spin, as the other methods' final runs have none, which is part of their spread.", "In r²SCAN two starts ended in different states of the spins, and this is the lowest that we found.", "In RPBE two starts ended in different states of the spins. "]}, "run_times": ["r²SCAN relaxation of a bulk crystal, in VASP, 4 runs (1 to 8 atoms): 13 to 162 s each on 16 vCPUs (AMD EPYC, Intel Xeon).", "r²SCAN bands of a bulk crystal, in VASP (8 atoms): 291 s on 32 vCPUs (AMD EPYC).", "PBEsol relaxation of a bulk crystal, in VASP, 4 runs (1 to 8 atoms): 6 to 60 s each on 16 vCPUs (AMD EPYC, Intel Xeon).", "PBEsol bands of a bulk crystal, in VASP (8 atoms): 120 s on 32 vCPUs (Intel Xeon).", "RPBE relaxation of a bulk crystal, in VASP, 4 runs (1 to 8 atoms): 7 to 88 s each on 16 vCPUs (AMD EPYC).", "RPBE bands of a bulk crystal, in VASP (8 atoms): 118 s on 32 vCPUs (AMD EPYC).", "PBEsol bands with spin–orbit coupling of a bulk crystal, in VASP (8 atoms): 582 s on 32 vCPUs (Intel Xeon).", "PBEsol relaxation of a wire, in VASP, which ended unfinished, 2 runs (38 atoms): 1,001 to 1,179 s each on 32 vCPUs (AMD EPYC).", "PBEsol relaxation of a wire, in VASP, 2 runs (38 atoms): 315 to 653 s each on 32 vCPUs (AMD EPYC).", "r²SCAN relaxation of a wire, in VASP (38 atoms): 1,401 s on 32 vCPUs (AMD EPYC).", "r²SCAN single point of a wire, in VASP, 8 runs (38 atoms): 417 to 3,309 s each on 32 vCPUs (AMD EPYC, Intel Xeon).", "r²SCAN bands of a wire, in VASP, 2 runs (38 atoms): 3,710 to 4,581 s each on 32 vCPUs (AMD EPYC, Intel Xeon).", "r²SCAN single point of a bulk crystal, in VASP, 2 runs (1 to 8 atoms): 17 to 145 s each on 16 vCPUs (AMD EPYC).", "PBEsol bands of a wire, in VASP, 2 runs (38 atoms): 672 to 1,103 s each on 32 vCPUs (AMD EPYC, Intel Xeon).", "PBEsol single point of a bulk crystal, in VASP, 2 runs (1 to 8 atoms): 15 to 29 s each on 16 vCPUs (AMD EPYC, Intel Xeon).", "RPBE bands of a wire, in VASP, 3 runs (38 atoms): 1,207 to 1,846 s each on 32 vCPUs (AMD EPYC, Intel Xeon).", "RPBE single point of a bulk crystal, in VASP, 2 runs (1 to 8 atoms): 9 to 32 s each on 16 vCPUs (AMD EPYC).", "PBEsol bands with spin–orbit coupling of a wire, in VASP, 2 runs (38 atoms): 3,773 to 4,670 s each on 32 vCPUs (AMD EPYC, Intel Xeon).", "r²SCAN relaxation and then bands of a wire, in VASP (38 atoms): 11,571 s on 32 vCPUs (AMD EPYC).", "PBEsol single point of a wire, in VASP (38 atoms): 262 s on 32 vCPUs (AMD EPYC).", "RPBE single point of a wire, in VASP, 4 runs (38 atoms): 318 to 1,050 s each on 32 vCPUs (AMD EPYC, Intel Xeon)."]}